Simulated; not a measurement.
{"formula": "TlNpCl6", "space_group": "P-31c", "property": "magnetic ground state among collinear orders", "method": {"name": "r²SCAN+rVV10", "program": "dft", "known_error": "On compounds of Ce, Yb and the actinides in our tests, it told rightly whether a magnet has a net moment or is an antiferromagnet in 29 of 41, and gave moments to 30 of 43 that have no magnetic order."}, "notes": ["The moments are spins alone, and a site's is that within a sphere whose radius is about 0.4 of its atom's shortest bond.", "The values with spin–orbit coupling rest on a further run, with no atom moved and the spins started along c. All the others leave it out. A small change in an actinide's spin doesn't show that the coupling matters little.", "A partly filled 5f shell has several states in r²SCAN, and a calculation can end in one that is up to 0.1 eV per atom above the lowest, with another gap and another ranking of the magnetic orders.", "The moments on neptunium are the spins alone, without the orbital moment, which opposes the spin and is usually as large or larger. The real moments on neptunium, and their order, may be quite different, or they may vanish.", "r²SCAN puts the filled 5f levels of neptunium too high and the empty ones too low, so the real gap may be much wider than r²SCAN's, as it was by 1.5 to 2 eV in our tests of three dioxides.", "The ground state's two gaps alone don't show whether spin–orbit coupling has inverted the bands.", "With spin–orbit coupling a gap in r²SCAN+rVV10 is usually too narrow, unless the bands are inverted, so it needn't be nearer the real one than the gap without."], "caution": "Some of these results are doubtful; see the notes after them.", "values": {"magnetic_order": "ferromagnetic", "kind_of_order_is_decided_in_this_method": false, "net_moment_μB_per_formula_unit": 2.0, "magnetisation_T": 0.094, "site_moments_μB": {"Np": 2.17, "Cl": -0.06}, "with_spin_orbit": {"sizes_of_spin_moments_μB": {"Np": 2.01}, "net_spin_moment_μB_per_formula_unit": 1.9}, "without_it_on_the_same_k_points": {"sizes_of_spin_moments_μB": {"Np": 2.17}, "net_spin_moment_μB_per_formula_unit": 2.0}, "list_of_orders": [{"order": "parallel spins", "energy_meV_per_magnetic_atom": 0}, {"order": "spins opposed in half of the Np–Np pairs at 6.30 Å and none at 6.73 Å", "energy_meV_per_magnetic_atom": 0.2}, {"order": "spins opposed in all of the Np–Np pairs at 6.30 Å and none at 6.73 Å", "energy_meV_per_magnetic_atom": 0.6}, {"order": "spins opposed in all of the Np–Np pairs at 6.30 Å and 2/3 at 6.73 Å", "energy_meV_per_magnetic_atom": 0.7}]}, "structure": {"cell": {"a": 6.726, "c": 12.603}, "sites": [["Tl", "2c", "1/3", "2/3", 0.25], ["Np", "2b", 0, 0, 0], ["Cl", "12i", 0.0642, 0.332, 0.6161]], "relaxed_in": "r²SCAN+rVV10", "starting_structure": "a calculated one from the Alexandria database"}, "ground_state": {"method": "r²SCAN+rVV10", "program": "dft", "energy_above_hull_meV_per_atom": 57}, "notes_on_the_results": {"notes": ["By their coarse meshes of k-points, the list's energies can be several meV off.", "The lowest orders that were compared lie within 1 meV per magnetic atom of each other, so in this method the crystal would order only below about 10 K, if at all, unless other pairs of spins couple more strongly.", "The magnetic order is undecided, since the lowest states are too close to rank with confidence. One of them has opposed spins and no net moment, and the values are for another.", "This is the lowest state found from seven collinear starts. The list's distances and energies, per Np, are from rougher runs with fewer k-points, on the structure relaxed from parallel spins. With the full k-points, and relaxed only where that promised a gain, the best other state of short period (spins opposed in all of the pairs at 6.30 Å and none at 6.73 Å) lies 0.7 meV per Np higher. An order that turns over less often, as with two layers up and two down, or unevenly, as with one spin in four, lies closer to parallel spins, at +0.3 meV per Np with the full k-points, but isn't counted as the best other state. The gap depends on the order: in r²SCAN+rVV10 and on the same k-points, another state, with opposed spins and no net moment, has a gap that is 0.09 eV wider. In the rougher runs, an opposed order at +0.6 meV per Np has a gap in r²SCAN+rVV10 that is 0.22 eV wider than parallel spins'. The list leaves out further states, from +0.8 up.", "A run with spin–orbit coupling can settle in several states, so it was started both afresh and from the saved density of a run without the coupling. The start from the density gives the values with the coupling, since it ended 180 meV per Np atom below the fresh start, which had a gap of 0.08 eV. These starts can't rule out a still lower state. Each run that read the density was on the DFT code, and its time includes a repeat of the run that saved it."]}}